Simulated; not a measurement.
{"formula": "Mg3Pd4In", "space_group": "I4/mmm", "property": "relaxed structure and formation energy", "method": {"name": "r²SCAN", "program": "dft", "known_error": "On alloys and other crystals with few anions or none in our tests, it missed measured formation enthalpies by 0.05 eV per atom and volumes by 1.5% on average. Its competing phases and elements may have used one too. Put on one zero, their energies agreed within 0.13 meV per atom in nine of ten, but about one magnetic run in fifty ended in another state."}, "notes": ["A learned potential took the relaxation's first steps, and DFT finished it. No distortion of lower symmetry was looked for, except any that an order of spins or orbitals brings, so the crystal may be unstable against one.", "The hull is built from a list of measured and predicted phases of these elements, in the same method. Most of those were relaxed by a learned potential and then loosely by DFT, which in a few left the potential's cell as it was.", "In our tests the cohesive energies of 22 transition metals missed by 0.4 eV per atom on average, and a compound carries its elements' errors in proportion.", "The states at the Fermi level are averaged over about 0.1 eV.", "A label such as Mg1 counts that element's sites, in the structure's order.", "The formation energy is relative to hcp Mg, fcc Pd (ferromagnetic in r²SCAN, unlike the real metal; the moments lower that metal by about 10 meV per Pd atom) and tetragonal In.", "Our list of phases has no other structure of this formula, so none was compared."], "structure": {"cell": {"a": 4.498, "c": 12.781}, "sites": [["Mg", "2a", 0, 0, 0], ["Mg", "4e", 0, 0, 0.2493], ["Pd", "8g", 0, 0.5, 0.1267], ["In", "2b", 0, 0, 0.5]], "relaxed_in": "r²SCAN", "before_relaxation": {"source": "a calculated one from the Alexandria database", "space_group": "I4/mmm", "cell": {"a": 4.534, "c": 12.92}, "sites": [["Mg", "2a", 0, 0, 0], ["Mg", "4e", 0, 0, 0.2494], ["Pd", "8g", 0, 0.5, 0.127], ["In", "2b", 0, 0, 0.5]]}}, "values": {"formation_energy_eV_per_atom": -0.708, "energy_above_hull_meV_per_atom": 4, "cohesive_energy_eV_per_atom": 3.7, "band_gap_eV": 0.0, "states_at_fermi_level_per_eV_per_atom": 0.38, "unenhanced_sommerfeld_coefficient_mJ_per_K2_per_mol_of_atoms": 0.89, "density_g_per_cm3": 7.88, "volume_Å3_per_atom": 16.16, "magnetic_order": "none", "dimensions_of_bonding": 3, "is_polar": false, "nearest_neighbours_Å": {"Mg–Pd": 2.74, "Pd–In": 2.77}, "neighbours": {"Mg1": "8 Pd at 2.77 Å, 4 In at 3.18 Å and 2 Mg at 3.19 Å", "Mg2": "8 Pd (4 at 2.74 and 4 at 2.75 Å), 5 Mg (4 at 3.18 and 1 at 3.19 Å) and 1 In at 3.20 Å", "Pd": "6 Mg (2 at 2.74, 2 at 2.75 and 2 at 2.77 Å), 2 In at 2.77 Å and 6 Pd (1 at 3.15, 4 at 3.18 and 1 at 3.24 Å)", "In": "8 Pd at 2.77 Å and 6 Mg (4 at 3.18 and 2 at 3.20 Å)"}, "lowest_mixture_of_other_formulas": [{"formula": "Mg2Pd3In", "space_group": "P-3m1", "share_of_atoms": 0.75, "formation_energy_eV_per_atom": -0.709, "structure_is_from": "OQMD"}, {"formula": "MgPd", "space_group": "Pm-3m", "share_of_atoms": 0.25, "formation_energy_eV_per_atom": -0.717, "structure_is_from": "the Materials Project"}], "energy_above_that_mixture_meV_per_atom": 4}, "notes_on_the_results": {"notes": ["The relaxed crystal is itself among the listed phases, one from Alexandria.", "No lower state came from starting with parallel spins."]}, "run_times": {"relaxation_and_ground_state": ["The learned potential PET-MAD, first guess at the structure, which DFT may not use (8 atoms): 11 s on 4 vCPUs (Intel Xeon).", "r²SCAN single point, 5 runs (8 atoms): from 8 s (75 k-points, spin-polarised) to 17 s (800 k-points) on 4 vCPUs (AMD EPYC), summing to 55 s.", "r²SCAN relaxation (8 atoms, 288 k-points, 5 steps): 10 s on 4 vCPUs (Intel Xeon).", "r²SCAN single point with band energies (8 atoms, 400 k-points, bands at 172 k-points): 21 s on 4 vCPUs (AMD EPYC).", "Together these used 6.5 vCPU-minutes."]}}